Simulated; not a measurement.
{"formula": "Mg3Au4Al4", "space_group": "Immm", "property": "Mössbauer parameters", "of": {"nucleus": "197Au"}, "method": {"name": "r²SCAN", "program": "dft", "known_error": "Those of linear gold(I) were 11 to 38% too small, and those of square-planar gold(III) up to 1.9 mm/s off, most of all where the measured one is near zero."}, "notes": ["Spin–orbit coupling is left out, which can move the gradients at and beside Au. In our tests it moved some heavy elements' by next to nothing, and Bi's in Bi₂Se₃ by over half.", "Where the asymmetry is near 1, the signs and Vzz's axis say little.", "The line was fitted to shifts from −1.47 to +2.45 mm/s, so one outside that range may be further off."], "structure": {"cell": {"a": 4.002, "b": 7.56, "c": 13.406}, "sites": [["Mg", "2a", 0, 0, 0], ["Mg", "4j", 0.5, 0, 0.3883], ["Au", "4h", 0, 0.2029, 0.5], ["Au", "4i", 0, 0, 0.232], ["Al", "8l", 0, 0.3079, 0.3223]], "relaxed_in": "r²SCAN", "starting_structure": "a calculated one from the Alexandria database"}, "values": {"sites": {"Au1": {"isomer_shift_mm_per_s": null, "quadrupole_splitting_mm_per_s": -2.25, "Vzz_1e21_V_per_m2": -18.8, "asymmetry": 0.89, "Vzz_axis": "along c"}, "Au2": {"isomer_shift_mm_per_s": null, "quadrupole_splitting_mm_per_s": 2.93, "Vzz_1e21_V_per_m2": 27.6, "asymmetry": 0.05, "Vzz_axis": "along c"}}}, "ground_state": {"method": "r²SCAN", "program": "dft", "energy_above_hull_meV_per_atom": 66, "magnetic_order": "none"}, "notes_on_the_results": {"notes": ["The parameters are for atoms at rest. Velocities are for the γ ray of 77.3 keV. The splitting has the sign of eQVzz, for the ground level's tabulated quadrupole moment Q of +547 mb (Stone, IAEA, INDC(NDS)-0833, 2021). A site's number counts its element's sites in the structure's order.", "At Au1 the isomer shift comes out as +5.63 mm/s.", "At Au2 the isomer shift comes out as +5.90 mm/s.", "By Löwdin's projections in the DFT code, Au1's d orbitals hold 9.73 electrons, and dxy + dx²−y² − (dxz + dyz)/2 − dz² is +0.09, with z along the axis of Vzz; Au2's d orbitals hold 9.59 electrons, and dxy + dx²−y² − (dxz + dyz)/2 − dz² is −0.09, with z along the axis of Vzz. These counts move charge from anions to cations, so they compare only between sites with like neighbours, and to about 0.03 electron. A positive imbalance makes Vzz more positive, but uneven p orbitals, which aren't counted, often outweigh it.", "The isomer shift is against a source in Pt, from the density at the nucleus by a straight line that is fitted to the measured shifts of 12 sites. It misses those by nearly a fifth of their range, so the shift isn't given as a value."]}, "run_times": {"this_property": ["r²SCAN single point with electric field gradients (11 atoms, 1,024 k-points): 54 s on 4 vCPUs (Intel Xeon).", "r²SCAN single point with electric field gradients on a coarser k-mesh as a check (11 atoms, 480 k-points): 55 s on 4 vCPUs (Intel Xeon).", "r²SCAN single point (11 atoms, 540 k-points): 13 s on 16 vCPUs (AMD EPYC).", "Together these used 11 vCPU-minutes."]}}